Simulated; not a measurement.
{"film": "amorphous In–Ga–Zn oxide (In:Ga:Zn = 5:1:3)", "defect": "one added H", "method": "Plane-wave PAW DFT in VASP 6.6.1, with the potentials In_d, Ga_d_GW, Zn, O and H, at 450 eV, in a periodic amorphous cell of about 72 metal atoms, made self-consistent at the one k-point (¼, ¼, ¼). Each run begins with a rough one in PBEsol, which in a charged cell gives a BRMIX warning, as it starts from neutral atoms. Every run is a single point at a structure that r²SCAN relaxed in our DFT code, in a cell that a learned potential had quenched. A defect's structure is a minimum from a search about one site. It needn't be the lowest there, nor its charge the stable one. The cell has one defect for about 100 O, and a uniform background cancels any charge. Its O are matched to the perfect film's by the least movement, which also names any vacant site, and a distance from the defect is from the nearest of that site and its H. r²SCAN and LAK are meta-GGAs, and HSE06 is a screened hybrid. A shift is a core electron's binding energy, as XPS sees it, less its element's mean in the perfect cell. An initial-state shift has no hole, and is that of the depth of r²SCAN's 1s level, for the metals too. A shift with the hole comes from the cost in total energy of taking an electron from one atom's O 1s, In 3d, Ga 2p or Zn 2p shell and out of the cell, while the valence electrons relax, without spin, and the atoms and the other core electrons are held. That cost less the 1s level's depth is set against its mean over eight O, or two atoms of that metal, drawn at random from the perfect cell, and the difference is added to the initial-state shift. A defect's cell is aligned with the perfect one on the levels of the half of the atoms that lie furthest from the defect. The atoms described are any hydroxyl's O, the nearest metal to any H on metal and, where electrons are trapped, the nearby metal or pair of metals whose spheres gain most s electrons in r²SCAN. Beside an H, those must also match the metals that hold the electrons in our DFT code. If that leaves no O or no metal, the most changed one is added, which is that within 4 Å whose 1s level the defect moves most, up or down. In, Ga and Zn count as bonded to O within 2.65, 2.35 and 2.5 Å, and to H within 2.45, 2.2 and 2.25, and H to O within 1.3.", "film's_making": "The film is modelled by 6 cubic, periodic and stoichiometric cells of 168 atoms, with no surface and no hydrogen of their own. A learned potential cooled each from a melt, at 10 K/ps from 1,900 to 700 K, at no pressure. 2 more of this film's cells were dropped for beginning to crystallise. r²SCAN relaxed the cells to zero pressure, though a cube keeps a shear stress of about 1 GPa, and aged them: it put a vacancy (neutral, and +2) or a proton at each O, or a hydride beside each metal atom, relaxed, undid that and relaxed again, and kept any form that was over 0.04 eV lower with no O–O or metal–metal bond. A wider search can still find lower ones. A sputtered or ALD film isn't made so, and its structure may differ.", "known_errors": "An initial-state shift can have the wrong sign beside a defect: in our first 450 or so defects, r²SCAN's hole added 0.4 to 1.0 eV at a hydroxyl, and took 0.3 to 1.0 eV from a metal with trapped electrons, 0.2 ± 0.1 from a hydride's metal and 0.1 ± 0.2 from an O beside a vacancy. Beside a charged defect that was alone, with no free carriers, the shifts would be roughly 0.2 eV higher for each positive charge and lower for each negative one, which can be 100% of them, and that isn't added. The few drawn atoms leave the zero of the shifts with a hole unsure by about 0.04 eV, or 8% of a shift of 0.5 eV. In five defects' cells, a cutoff of 600 eV or four k-points moved r²SCAN's shifts by at most 0.01 eV, or 2% of their mean size. Between gases, such shifts were within about 5% of those of PySCF with all electrons, though each metal had only two or three gases. No larger cell was tried, and no second code has repeated a film.", "lab_check": "Against hydroxyls' measured O 1s shifts in eight crystalline hydroxides and oxyhydroxides, r²SCAN's were 14% (0.16 eV) off on average, mostly too small, which passes our bar of 25%. LAK's and HSE06's were 12% off. In amorphous InGaZnO₄, ZnGa₂O₄ and ZnAl₂O₄, seven separations of O 1s from a metal's line, less the same in that metal's own oxide, were 92% (0.23 eV) off in r²SCAN, which misses that bar, though the sources themselves scatter by 0.1 to 0.3 eV. The shifts of metal–metal bonds in GaSe and InSe had the right sign and were 33% too small, but are too few for a test. No shift at a vacancy or a hydride was checked.", "series": "XPS shifts: added H atoms in amorphous In–Ga–Zn oxide (In:Ga:Zn = 5:1:3)", "cell": {"name": "cell 2, site 113", "atoms_with_no_defect": "In40 Ga8 Zn24 O96", "side_Å": 12.97, "film's_density_g/cm³": 6.31}, "charge": "−1", "hydrogen_is": "a hydroxyl", "atoms_within_4_Å_of_the_defect_or_described_below,_by_their_numbers_in_this_cell,_xyz_in_Å": "H 168: 0.00 0.00 0.00; O 160: 0.09 0.56 0.85; O 89: 0.36 -0.46 -1.42; Ga 47: 1.60 -1.67 -0.66; Ga 41: -0.11 -0.02 2.59; Zn 59: 2.02 1.49 0.78; In 7: -1.30 2.32 0.46; O 125: 0.55 -2.71 0.45; O 144: 2.75 -0.52 0.28; In 14: 1.17 1.33 -2.19; O 108: -2.80 0.85 0.63; O 129: -0.26 2.71 -1.33; O 113: -2.51 -1.93 0.22; Ga 45: -1.17 -2.99 -0.29; Zn 56: -0.81 -1.20 -2.96; O 147: 0.72 3.06 1.26; O 140: 2.45 2.44 -0.88; O 115: -1.78 -0.55 3.09; O 72: -2.53 -0.22 -2.63; O 150: 1.28 -0.92 3.36; O 152: -0.98 -2.96 -2.09; In 39: -3.67 -0.46 -0.76; O 116: 0.13 1.53 3.64; In 24: -3.17 4.26 -0.32", "about_this_form": ["In r²SCAN this form's highest filled level lies over the conduction edge or within 0.3 eV of it, so in a larger cell the band may take its electrons.", "Its H is bonded as at charge +1, and metals nearby trap the two further electrons. Except in Ga-rich films with no In, such forms nearly always lie over their site's form at +1 in HSE06, even with the Fermi level at the conduction edge.", "The film doesn't go back once this defect is undone, so its changes include a lasting rearrangement."], "atoms": [{"line": "O 1s of atom 160", "is": "a hydroxyl's O", "neighbours_(and_how_many_O_each_metal_has)": "Ga at 1.84 Å (4 O), Zn at 2.14 Å (5 O), In at 2.28 Å (4 O); H at 1.026 Å", "from_the_defect_Å": 1.03, "in_the_perfect_film": "Ga at 1.77 Å (4 O), Zn at 2.00 Å (5 O), In at 2.09 Å (6 O)", "moved_from_there_Å": 0.28, "initial-state_shift_in_r²SCAN_eV": 1.23, "of_which_the_change_from_the_perfect_film_eV": 1.43, "shift_with_the_hole_eV": {"r²SCAN": 1.82, "LAK": 1.92, "HSE06": 1.84}}, {"line": "In 3d of atom 7", "is": "a metal with a share of the trapped electrons", "neighbours": "O at 2.10, 2.11, 2.28 and 2.30 Å; nearest metal In at 2.80 Å", "from_the_defect_Å": 2.7, "in_the_perfect_film": "O at 2.09, 2.11, 2.13, 2.18, 2.44 and 2.47 Å; nearest metal In at 3.05 Å", "moved_from_there_Å": 1.86, "s_electrons_gained_in_r²SCAN": 0.16, "initial-state_shift_in_r²SCAN_eV": 0.31, "of_which_the_change_from_the_perfect_film_eV": 0.16, "shift_with_the_hole_eV": {"r²SCAN": -0.46, "LAK": -0.49, "HSE06": -0.55}}, {"line": "In 3d of atom 24", "is": "a metal with a share of the trapped electrons", "neighbours": "O at 2.11, 2.14, 2.16 and 2.16 Å; nearest metal In at 2.80 Å", "from_the_defect_Å": 5.32, "in_the_perfect_film": "O at 2.04, 2.07, 2.18, 2.38 and 2.38 Å; nearest metal Zn at 3.25 Å", "moved_from_there_Å": 0.43, "s_electrons_gained_in_r²SCAN": 0.09, "initial-state_shift_in_r²SCAN_eV": 0.08, "of_which_the_change_from_the_perfect_film_eV": -0.39, "shift_with_the_hole_eV": {"r²SCAN": -0.6, "LAK": -0.66, "HSE06": -0.72}}], "other_atoms_within_4_Å": {"columns": "the atom (and its neighbours), its distance from the defect in Å, its initial-state shift in r²SCAN, and the change in that from the perfect film, in eV", "rows": ["O 89 (InGaZn, was In2GaZn) 1.54 0.03 -0.24", "Ga 47 (4 O) 2.40 -0.01 0.04", "Ga 41 (4 O) 2.59 0.44 0.43", "Zn 59 (5 O) 2.63 0.21 0.59", "O 125 (InGa2) 2.80 0.07 0.03", "O 144 (InGaZn2) 2.81 0.37 0.32", "In 14 (5 O) 2.81 -0.24 -0.01", "O 108 (In3, was In4) 2.99 -0.57 -0.88", "O 129 (In4) 3.03 -0.31 0.08", "O 113 (InGaZn, was In2GaZn) 3.17 -0.34 -0.85", "Ga 45 (4 O) 3.22 -0.37 -0.37", "Zn 56 (4 O, was 5 O) 3.29 -0.07 -0.11", "O 147 (In3Zn, was In2Zn) 3.39 0.03 0.80", "O 140 (In2Zn2) 3.57 -0.13 0.07", "O 115 (In2GaZn) 3.60 0.62 -0.27", "O 72 (In2Zn2, was In3Zn2) 3.66 0.04 -0.28", "O 150 (In3Ga) 3.71 0.32 0.11", "O 152 (InGaZn2) 3.75 -0.26 -0.04", "In 39 (5 O, was 6 O) 3.77 -0.19 -0.62", "O 116 (In3Ga) 3.95 0.43 0.15"]}, "initial-state_shifts_in_r²SCAN_of_the_cell's_95_O_other_than_a_hydroxyl's": {"mean_change_from_the_perfect_film_of_the_13_within_4_Å_eV": -0.08, "greatest_eV": {"here": 1.03, "at_the_same_sites_in_the_perfect_film": 1.08}, "number_over_+0.8_eV": {"here": 1, "at_the_same_sites_in_the_perfect_film": 2}}, "rough_addition_to_the_shifts_beside_the_defect_if_it_were_alone,_with_no_background_or_free_carriers,_as_a_point_charge_in_the_film's_calculated_static_permittivity_eV": -0.19, "mean_seconds_for_one_hole_on_16_vCPUs,_with_the_last_two_starting_from_r²SCAN's_orbitals": {"the start in PBEsol": 264, "r²SCAN": 440, "LAK": 538, "HSE06": 2674}, "run_times": ["r²SCAN ground state, with core levels and field gradients, in VASP, 2 runs (168 to 169 atoms): 593 to 613 s each on 16 vCPUs (AMD EPYC, Intel Xeon).", "single points with a core hole in r²SCAN, then LAK, then HSE06, in VASP, 3 runs (169 atoms): 2,426 to 4,755 s each on 16 vCPUs (AMD EPYC).", "LAK ground state, with core levels and field gradients, in VASP (169 atoms): 626 s on 16 vCPUs (Intel Xeon).", "HSE06 ground state, with core levels and field gradients, in VASP (169 atoms): 2,013 s on 16 vCPUs (Intel Xeon)."]}